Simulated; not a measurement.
{"formula": "KEuSiS4", "space_group": "P2_1/m", "property": "relaxed structure and ground state", "method": {"name": "LDA", "program": "dft", "in_general": "The crystal is relaxed with density functional theory in a plane-wave PAW code, using LDA, the local density approximation, with spin. DFT starts from a learned potential's guess (PET-MAD or PET-OMat) where that lies near the starting structure, and from the starting structure too where the guess goes far. A few collinear magnetic orders are tried wherever a moment survives, and the relaxation keeps the starting symmetry unless such an order lowers it. All this is at 0 K, for perfectly ordered crystals, without zero-point energy, spin–orbit coupling, a Hubbard U or long-range dispersion forces.", "caveats": ["The ground state's runs didn't search the filling of the open d or f shell, so a state of lower energy, perhaps with a gap, may have been missed.", "Its PAW files were made for PBE, and in tests two programs' LDA formation energies typically differed by 0.01 eV per atom, and by 0.02 in oxides."]}, "notes": ["Eu's 4f electrons are in the valence. Functionals often place such levels poorly, and we haven't tested LDA on them."], "values": {"volume_Å3_per_atom": 22.75, "density_g_per_cm3": 3.62, "formation_energy_eV_per_atom": -1.357, "band_gap_eV": 0.0, "magnetic_order": "antiferromagnetic", "net_spin_moment_μB_per_formula_unit": 0.0, "largest_atomic_spin_moment_μB": 6.42}, "structure": {"cell": {"a": 6.518, "b": 5.999, "c": 8.525, "beta": 107.16}, "sites": [["K", "2e", 0.2235, 0.25, 0.4373], ["Eu", "2e", 0.2622, 0.25, 0.9455], ["Si", "2e", 0.724, 0.25, 0.8137], ["S", "2e", 0.8971, 0.25, 0.0657], ["S", "2e", 0.9159, 0.25, 0.6573], ["S", "4f", 0.4933, 0.5113, 0.7689]], "relaxed_in": "LDA", "starting_structure": "a measured one from the Crystallography Open Database", "before_relaxation": {"space_group": "P2_1", "cell": {"a": 6.426, "b": 6.582, "c": 8.566, "beta": 107.83}, "sites": [["K", "2a", 0.2251, 0, 0.434], ["Eu", "2a", 0.2701, 0.02, 0.9493], ["Si", "2a", 0.2835, 0.4871, 0.18], ["S", "2a", 0.0858, 0.441, 0.9343], ["S", "2a", 0.0884, 0.4863, 0.3355], ["S", "2a", 0.4795, 0.751, 0.7733], ["S", "2a", 0.4811, 0.7504, 0.2095]]}}, "measured": ["The calculation began from the structure of COD 4319634 (Evenson and Dorhout, Inorganic Chemistry, 2001, doi:10.1021/ic001248s)."], "notes_on_the_results": {"notes": ["Relaxed KEuSiS₄: space group P2_1/m, 14 atoms in the primitive cell, 22.75 Å³ per atom, 3.62 g/cm³", "The crystal began in space group P2_1 with 14 atoms in the primitive cell, and ended within 0.03 Å of this higher symmetry.", "Neighbours: K has 8 S at 3.12 to 3.26 Å. Eu has 8 S at 2.80 to 3.17 Å. Si has 4 S (1 at 2.08, 1 at 2.11 and 2 at 2.13 Å) [SiS₄ tetrahedron, angles 95 to 114°]. S1 has 1 Si at 2.11 Å, 3 Eu (1 at 2.85 and 2 at 3.17 Å) and 1 K at 3.25 Å. S2 has 1 Si at 2.08 Å, 1 Eu at 2.80 Å and 3 K (1 at 3.12 and 2 at 3.17 Å). S3 has 1 Si at 2.13 Å, 2 Eu at 2.87 and 2.89 Å and 2 K at 3.23 and 3.26 Å. The shortest Eu–Si distance is 3.35 Å and K–Si 3.76 Å.", "Formation energy: −1.357 eV per atom, from bcc K (space group Im-3m), bcc Eu (space group Im-3m, antiferromagnetic in LDA), Si (space group Fd-3m) and orthorhombic S₈ (space group Fddd).", "Magnetism: undecided, since the lowest states are too close to rank with confidence. One has a net moment of 6.4 μB per formula unit, and the results here are for another, which is antiferromagnetic, with no net moment. Spins are opposed in all of the Eu–Eu pairs at 4.22 Å and in none at 4.84 Å. The spins form (100) layers 3.0 to 3.3 Å apart, two up and two down. The pairs that S bridges at over 140° are Eu–S–Eu at 6.00 Å (143°), all parallel. The moments within atomic spheres, whose radii are about 0.4 of each atom's shortest bond and so grow with it, are Eu ±6.42 μB.", "This is the lowest state found from 15 collinear starts. On the structure relaxed from parallel spins, rougher runs with fewer k-points give the states these energies in meV per Eu, by the share of Eu–Eu pairs that are opposed: this order (all at 4.20 Å, none at 4.84 Å, none at 6.00 Å, all at 6.51 Å and none at 7.95 Å), −6.3; all at 4.20 Å, none at 4.84 Å, none at 6.00 Å, all at 6.51 Å and all at 7.95 Å, −6.2; half at 4.20 Å, half at 4.84 Å, all at 6.00 Å, none at 6.51 Å and half at 7.95 Å, −2.7; half at 4.20 Å, half at 4.84 Å, all at 6.00 Å, all at 6.51 Å and half at 7.95 Å, −0.9; parallel, 0. With each relaxed and with the full k-points, this state lies 2.8 meV per Eu below parallel spins. The list leaves out further states, from −0.4 up.", "Band gap (LDA): none, so it is a metal. The density of states at the Fermi level, averaged over about 0.1 eV, is 1.07 per eV per atom."]}, "run_times": {"this_calculation": ["LDA single point, 6 runs (14 atoms, spin-polarised): from 25 s (30 k-points) to 38 s (96 k-points, light settings) on 4 vCPUs, summing to 3.2 min.", "LDA single point, 14 runs (spin-polarised, light settings): from 9 s (14 atoms, 96 k-points) to 56 s (28 atoms, 48 k-points) on 16 vCPUs, summing to 6.1 min.", "LDA relaxation, 8 runs (spin-polarised): from 42 s (14 atoms, 120 k-points, 12 steps) to 3.0 min (14 atoms, 120 k-points, 7 steps) on 16 vCPUs, summing to 11 min.", "LDA single point with band energies (28 atoms, 140 k-points, bands at 131 k-points, spin-polarised): 3.1 min on 16 vCPUs (Intel Xeon).", "Together these used 5.5 vCPU-hours."]}}